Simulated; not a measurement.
{"film": "amorphous In–Ga oxide (In:Ga = 3:1)", "defect": "one H in an oxygen vacancy", "method": "Plane-wave PAW DFT in VASP 6.6.1, with the potentials In_d, Ga_d_GW, Zn, O and H, at 450 eV, in a periodic amorphous cell of about 72 metal atoms, made self-consistent at the one k-point (¼, ¼, ¼). Each run begins with a rough one in PBEsol, which in a charged cell gives a BRMIX warning, as it starts from neutral atoms. Every run is a single point at a structure that r²SCAN relaxed in our DFT code, in a cell that a learned potential had quenched. A defect's structure is a minimum from a search about one site. It needn't be the lowest there, nor its charge the stable one. The cell has one defect for about 100 O, and a uniform background cancels any charge. Its O are matched to the perfect film's by the least movement, which also names any vacant site, and a distance from the defect is from the nearest of that site and its H. r²SCAN and LAK are meta-GGAs, and HSE06 is a screened hybrid. A shift is a core electron's binding energy, as XPS sees it, less its element's mean in the perfect cell. An initial-state shift has no hole, and is that of the depth of r²SCAN's 1s level, for the metals too. A shift with the hole comes from the cost in total energy of taking an electron from one atom's O 1s, In 3d, Ga 2p or Zn 2p shell and out of the cell, while the valence electrons relax, without spin, and the atoms and the other core electrons are held. That cost less the 1s level's depth is set against its mean over eight O, or two atoms of that metal, drawn at random from the perfect cell, and the difference is added to the initial-state shift. A defect's cell is aligned with the perfect one on the levels of the half of the atoms that lie furthest from the defect. The atoms described are any hydroxyl's O, the nearest metal to any H on metal and, where electrons are trapped, the nearby metal or pair of metals whose spheres gain most s electrons in r²SCAN. Beside an H, those must also match the metals that hold the electrons in our DFT code. If that leaves no O or no metal, the most changed one is added, which is that within 4 Å whose 1s level the defect moves most, up or down. In, Ga and Zn count as bonded to O within 2.65, 2.35 and 2.5 Å, and to H within 2.45, 2.2 and 2.25, and H to O within 1.3. Sites with no such form, which can be most of them, give no value. Two sites that lead to one form count once, and a quantity is over those that have it in all its methods.", "film's_making": "The film is modelled by 8 cubic, periodic and stoichiometric cells of 180 atoms, with no surface and no hydrogen of their own. A learned potential cooled each from a melt, at 10 K/ps from 1,900 to 700 K, at no pressure. r²SCAN relaxed the cells to zero pressure, though a cube keeps a shear stress of about 1 GPa, and aged them: it put a vacancy (neutral, and +2) or a proton at each O, or a hydride beside each metal atom, relaxed, undid that and relaxed again, and kept any form that was over 0.04 eV lower with no O–O or metal–metal bond. A wider search can still find lower ones. A sputtered or ALD film isn't made so, and its structure may differ.", "known_errors": "An initial-state shift can have the wrong sign beside a defect: in our first 450 or so defects, r²SCAN's hole added 0.4 to 1.0 eV at a hydroxyl, and took 0.3 to 1.0 eV from a metal with trapped electrons, 0.2 ± 0.1 from a hydride's metal and 0.1 ± 0.2 from an O beside a vacancy. Beside a charged defect that was alone, with no free carriers, the shifts would be roughly 0.2 eV higher for each positive charge and lower for each negative one, which can be 100% of them, and that isn't added. The few drawn atoms leave the zero of the shifts with a hole unsure by about 0.04 eV, or 8% of a shift of 0.5 eV. In five defects' cells, a cutoff of 600 eV or four k-points moved r²SCAN's shifts by at most 0.01 eV, or 2% of their mean size. Between gases, such shifts were within about 5% of those of PySCF with all electrons, though each metal had only two or three gases. No larger cell was tried, and no second code has repeated a film.", "lab_check": "Against hydroxyls' measured O 1s shifts in eight crystalline hydroxides and oxyhydroxides, r²SCAN's were 14% (0.16 eV) off on average, mostly too small, which passes our bar of 25%. LAK's and HSE06's were 12% off. In amorphous InGaZnO₄, ZnGa₂O₄ and ZnAl₂O₄, seven separations of O 1s from a metal's line, less the same in that metal's own oxide, were 92% (0.23 eV) off in r²SCAN, which misses that bar, though the sources themselves scatter by 0.1 to 0.3 eV. The shifts of metal–metal bonds in GaSe and InSe had the right sign and were 33% too small, but are too few for a test. No shift at a vacancy or a hydride was checked.", "summary_of": "XPS shifts", "density_g/cm³": 6.51, "cells": 8, "the Ga 2p shift of a metal with a share of the trapped electrons at charge −1 (with two electrons trapped on metals), with the hole, in eV": {"values": 7, "how_many_of_those_are_of_a_form_that": {"is shallow in r²SCAN, and may ionise in a larger cell": 6, "is of a sort that in HSE06 is almost never as stable as charge +1, except in Ga-rich films with no In": 7, "lies over another that a wider search found at its site": 2, "leaves a lasting rearrangement of the film": 1, "relaxes to another structure in HSE06": 1}, "mean": {"r²SCAN": -0.53, "LAK": -0.57, "HSE06": -0.58}, "standard_deviation": {"r²SCAN": 0.23, "LAK": 0.25, "HSE06": 0.27}, "least": {"r²SCAN": -0.77, "LAK": -0.87, "HSE06": -0.91}, "most": {"r²SCAN": -0.11, "LAK": -0.14, "HSE06": -0.12}}, "the Ga 2p shift of the nearest metal to an H on metal at charge +1, with the hole, in eV": {"values": 10, "how_many_of_those_are_of_a_form_that": {"lies over another that a wider search found at its site": 1, "leaves a lasting rearrangement of the film": 1, "relaxes to another structure in HSE06": 1}, "mean": {"r²SCAN": 0.17, "LAK": 0.18, "HSE06": 0.18}, "standard_deviation": {"r²SCAN": 0.21, "LAK": 0.22, "HSE06": 0.22}, "least": {"r²SCAN": -0.11, "LAK": -0.13, "HSE06": -0.14}, "mean_by_the_atom's_neighbours,_or_for_a_hydroxyl's_H_by_its_O's": {"3 O and 1 H (7 values)": {"r²SCAN": 0.18, "LAK": 0.18, "HSE06": 0.18}, "4 O and 1 H (3 values)": {"r²SCAN": 0.15, "LAK": 0.16, "HSE06": 0.17}}}, "the Ga 2p shift of the nearest metal to an H on metal at charge −1 (with two electrons trapped on metals), with the hole, in eV": {"values": 8, "how_many_of_those_are_of_a_form_that": {"is shallow in r²SCAN, and may ionise in a larger cell": 7, "leaves a lasting rearrangement of the film": 3, "is of a sort that in HSE06 is almost never as stable as charge +1, except in Ga-rich films with no In": 8, "lies over another that a wider search found at its site": 2, "relaxes to another structure in HSE06": 1}, "mean": {"r²SCAN": -0.05, "LAK": -0.05, "HSE06": -0.07}, "standard_deviation": {"r²SCAN": 0.12, "LAK": 0.15, "HSE06": 0.13}, "least": {"r²SCAN": -0.23, "LAK": -0.23, "HSE06": -0.25}, "most": {"r²SCAN": 0.16, "LAK": 0.23, "HSE06": 0.16}}, "the In 3d shift of a metal with a share of the trapped electrons at charge −1 (with two electrons trapped on metals), with the hole, in eV": {"values": 24, "how_many_of_those_are_of_a_form_that": {"is shallow in r²SCAN, and may ionise in a larger cell": 19, "leaves a lasting rearrangement of the film": 3, "is of a sort that in HSE06 is almost never as stable as charge +1, except in Ga-rich films with no In": 24, "lies over another that a wider search found at its site": 9, "relaxes to another structure in HSE06": 2}, "mean": {"r²SCAN": -0.47, "LAK": -0.5, "HSE06": -0.53}, "standard_deviation": {"r²SCAN": 0.19, "LAK": 0.2, "HSE06": 0.22}, "least": {"r²SCAN": -0.79, "LAK": -0.84, "HSE06": -0.89}, "most": {"r²SCAN": -0.13, "LAK": -0.15, "HSE06": -0.13}, "mean_by_the_atom's_neighbours,_or_for_a_hydroxyl's_H_by_its_O's": {"3 O (3 values)": {"r²SCAN": -0.37, "LAK": -0.4, "HSE06": -0.41}, "4 O (14 values)": {"r²SCAN": -0.53, "LAK": -0.57, "HSE06": -0.6}, "5 O (6 values)": {"r²SCAN": -0.42, "LAK": -0.44, "HSE06": -0.49}}}, "the In 3d shift of the nearest metal to an H on metal at charge +1, with the hole, in eV": {"values": 14, "how_many_of_those_are_of_a_form_that": {"leaves a lasting rearrangement of the film": 2}, "mean": {"r²SCAN": 0.14, "LAK": 0.15, "HSE06": 0.13}, "standard_deviation": {"r²SCAN": 0.18, "LAK": 0.2, "HSE06": 0.19}, "least": {"r²SCAN": -0.14, "LAK": -0.16, "HSE06": -0.16}, "most": {"r²SCAN": 0.4, "LAK": 0.42, "HSE06": 0.39}, "mean_by_the_atom's_neighbours,_or_for_a_hydroxyl's_H_by_its_O's": {"4 O and 1 H (3 values)": {"r²SCAN": 0.23, "LAK": 0.24, "HSE06": 0.23}, "5 O and 1 H (10 values)": {"r²SCAN": 0.09, "LAK": 0.1, "HSE06": 0.08}}}, "the In 3d shift of the nearest metal to an H on metal at charge −1 (with two electrons trapped on metals), with the hole, in eV": {"values": 8, "how_many_of_those_are_of_a_form_that": {"is shallow in r²SCAN, and may ionise in a larger cell": 6, "lies over another that a wider search found at its site": 3, "is of a sort that in HSE06 is almost never as stable as charge +1, except in Ga-rich films with no In": 8, "relaxes to another structure in HSE06": 1}, "mean": {"r²SCAN": 0.01, "LAK": 0.01, "HSE06": -0.01}, "standard_deviation": {"r²SCAN": 0.35, "LAK": 0.35, "HSE06": 0.37}, "least": {"r²SCAN": -0.51, "LAK": -0.54, "HSE06": -0.59}, "most": {"r²SCAN": 0.51, "LAK": 0.53, "HSE06": 0.53}, "mean_by_the_atom's_neighbours,_or_for_a_hydroxyl's_H_by_its_O's": {"4 O and 1 H (4 values)": {"r²SCAN": 0.08, "LAK": 0.07, "HSE06": 0.06}, "5 O and 1 H (4 values)": {"r²SCAN": -0.05, "LAK": -0.04, "HSE06": -0.08}}}, "the O 1s shift of the most changed O within 4 Å at charge +1, with the hole, in eV": {"values": 24, "how_many_of_those_are_of_a_form_that": {"lies over another that a wider search found at its site": 1, "leaves a lasting rearrangement of the film": 3, "relaxes to another structure in HSE06": 1}, "mean": {"r²SCAN": 0.2, "LAK": 0.2, "HSE06": 0.2}, "standard_deviation": {"r²SCAN": 0.36, "LAK": 0.37, "HSE06": 0.36}, "least": {"r²SCAN": -0.53, "LAK": -0.57, "HSE06": -0.53}, "most": {"r²SCAN": 0.82, "LAK": 0.87, "HSE06": 0.84}, "mean_by_the_atom's_neighbours,_or_for_a_hydroxyl's_H_by_its_O's": {"In2Ga (4 values)": {"r²SCAN": 0.1, "LAK": 0.09, "HSE06": 0.11}, "In3 (4 values)": {"r²SCAN": -0.03, "LAK": -0.02, "HSE06": -0.02}, "In3Ga (5 values)": {"r²SCAN": 0.33, "LAK": 0.35, "HSE06": 0.33}, "In4 (7 values)": {"r²SCAN": 0.08, "LAK": 0.08, "HSE06": 0.09}}}, "the O 1s shift of the most changed O within 4 Å at charge −1 (with two electrons trapped on metals), with the hole, in eV": {"values": 18, "how_many_of_those_are_of_a_form_that": {"is shallow in r²SCAN, and may ionise in a larger cell": 15, "leaves a lasting rearrangement of the film": 3, "is of a sort that in HSE06 is almost never as stable as charge +1, except in Ga-rich films with no In": 18, "lies over another that a wider search found at its site": 6, "relaxes to another structure in HSE06": 2}, "mean": {"r²SCAN": -0.28, "LAK": -0.3, "HSE06": -0.3}, "standard_deviation": {"r²SCAN": 0.42, "LAK": 0.44, "HSE06": 0.43}, "least": {"r²SCAN": -0.87, "LAK": -0.9, "HSE06": -0.93}, "most": {"r²SCAN": 0.47, "LAK": 0.51, "HSE06": 0.47}, "mean_by_the_atom's_neighbours,_or_for_a_hydroxyl's_H_by_its_O's": {"In2Ga (5 values)": {"r²SCAN": -0.1, "LAK": -0.12, "HSE06": -0.12}, "In3 (7 values)": {"r²SCAN": -0.63, "LAK": -0.66, "HSE06": -0.66}, "In3Ga (3 values)": {"r²SCAN": -0.05, "LAK": -0.08, "HSE06": -0.07}}}, "the change from the perfect film in the mean initial-state shift of the O within 4 Å of the defect at charge +1, in eV": {"values": 24, "how_many_of_those_are_of_a_form_that": {"lies over another that a wider search found at its site": 1, "leaves a lasting rearrangement of the film": 3, "relaxes to another structure in HSE06": 1}, "mean": {"r²SCAN": 0.1}, "standard_deviation": {"r²SCAN": 0.07}, "least": {"r²SCAN": -0.03}, "most": {"r²SCAN": 0.24}}, "the change from the perfect film in the mean initial-state shift of the O within 4 Å of the defect at charge −1 (with two electrons trapped on metals), in eV": {"values": 18, "how_many_of_those_are_of_a_form_that": {"is shallow in r²SCAN, and may ionise in a larger cell": 15, "leaves a lasting rearrangement of the film": 3, "is of a sort that in HSE06 is almost never as stable as charge +1, except in Ga-rich films with no In": 18, "lies over another that a wider search found at its site": 6, "relaxes to another structure in HSE06": 2}, "mean": {"r²SCAN": -0.06}, "standard_deviation": {"r²SCAN": 0.12}, "least": {"r²SCAN": -0.28}, "most": {"r²SCAN": 0.26}}, "the change from the perfect film in the number of the cell's O with an initial-state shift of over +0.8 eV at charge +1": {"values": 24, "how_many_of_those_are_of_a_form_that": {"lies over another that a wider search found at its site": 1, "leaves a lasting rearrangement of the film": 3, "relaxes to another structure in HSE06": 1}, "mean": {"r²SCAN": 0.17}, "standard_deviation": {"r²SCAN": 1.05}, "least": {"r²SCAN": -2.0}, "most": {"r²SCAN": 3.0}}, "the change from the perfect film in the number of the cell's O with an initial-state shift of over +0.8 eV at charge −1 (with two electrons trapped on metals)": {"values": 18, "how_many_of_those_are_of_a_form_that": {"is shallow in r²SCAN, and may ionise in a larger cell": 15, "leaves a lasting rearrangement of the film": 3, "is of a sort that in HSE06 is almost never as stable as charge +1, except in Ga-rich films with no In": 18, "lies over another that a wider search found at its site": 6, "relaxes to another structure in HSE06": 2}, "mean": {"r²SCAN": -0.22}, "standard_deviation": {"r²SCAN": 0.81}, "least": {"r²SCAN": -2.0}, "most": {"r²SCAN": 1.0}}}